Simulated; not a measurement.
{"formula": "CrHfVO6", "space_group": "P4_2nm", "property": "effective masses", "method": {"name": "r²SCAN+U without spin–orbit coupling or phonons, as the bare bands' conductivity masses, averaged over each edge's carriers at 300 K", "program": "The DFT code and BoltzTraP2 26.3.1", "known_error": "We have no test on magnets, whose masses depend strongly on the functional and the U."}, "notes": ["A carrier's mass is the harmonic mean over directions.", "The distance to the next band is the least at one k-point, among the states within 0.1 eV of the edge.", "A density-of-states mass is that of one band with both spins which would hold as many carriers.", "The moments are held in their order, which a real crystal may have lost at 300 K. Another order, even of nearly the same energy, can halve or double a heavy mass.", "These masses can depend strongly on the U, and with the same U two codes differed by a quarter in one of our tests. Real carriers in such a crystal may hop as small polarons, which are left out.", "Coordinates of k are in the reciprocal axes of the conventional cell.", "The remaining notes are on the crystal's structure and ground state.", "In our tests on oxides, the gap in r²SCAN with a U missed measured ones by 0.5 eV on average, and was about as often too wide as too narrow.", "r²SCAN+U can choose the wrong magnetic order, or give one to a crystal that really has none."], "caution": "Some of these results are doubtful; see the notes after them.", "values": {"electron_mass_mₑ": 1.8, "electron_masses_by_direction_mₑ": {"in the ab plane": 1.7, "along c": 2.1}, "electron_density_of_states_mass_mₑ": 1.2, "effective_density_of_conduction_states_at_300_K_per_cm3": 3.4e+19, "conduction_bottom_at": "Γ", "distance_to_the_next_conduction_band_of_its_spin_eV": 0.01, "distance_to_the_conduction_bottom_of_the_other_spin_eV": 0.47, "hole_mass_mₑ": 2.9, "hole_masses_by_direction_mₑ": {"in the ab plane": 2.2, "along c": 8.1}, "hole_density_of_states_mass_mₑ": 4.4, "effective_density_of_valence_states_at_300_K_per_cm3": 2.3e+20, "valence_top_at": "M", "distance_to_the_next_valence_band_of_its_spin_eV": 0.0, "distance_to_the_valence_top_of_the_other_spin_eV": 0.54}, "structure": {"cell": {"a": 4.622, "c": 8.989}, "sites": [["Cr", "2a", 0, 0, 0], ["Hf", "2a", 0, 0, 0.3298], ["V", "2a", 0, 0, 0.6632], ["O", "4c", 0.1838, 0.1838, 0.8286], ["O", "4c", 0.1962, 0.1962, 0.5178], ["O", "4c", 0.2081, 0.2081, 0.1627]], "relaxed_in": "r²SCAN+U (U = 1 eV on Cr and 1 eV on V)", "starting_structure": "a calculated one from the Alexandria database"}, "ground_state": {"method": "r²SCAN+U", "program": "dft", "energy_above_hull_meV_per_atom": 95, "magnetic_order": "ferromagnetic"}, "notes_on_the_results": {"notes": ["Two bands of one spin meet at the valence top, to within 5 meV.", "HSE06 puts the valence top near k = (0.5, 0.5, 0.17), so the holes' masses may differ from these.", "The gap of these bands, 0.86 eV, is well under HSE06's, 2.01, but HSE06 can overstate the gaps of such compounds, so either may be the nearer."]}, "run_times": {"this_property": ["r²SCAN+U single point with band energies, 7 runs (18 atoms, 256 k-points, spin-polarised): from 15 s (bands at 1 k-point) to 85 s (bands at 320 k-points) on 16 vCPUs (AMD EPYC), summing to 5.4 min.", "BoltzTraP2, band interpolation and Boltzmann transport (18 atoms, 10 bands, 507 irreducible k-points): 29 s on 4 vCPUs (AMD EPYC).", "Together these used 88 vCPU-minutes."]}}